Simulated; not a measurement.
{"formula": "Ti2InC", "space_group": "P6_3/mmc", "property": "the elastic constants, and the bulk, shear and Young's moduli", "method": {"name": "small strains, starting from the crystal as relaxed in PBE", "program": "our DFT code", "run_in": "PBE", "as_run": ["Our DFT code strained the relaxed crystal, in PBE."], "in_general": "The cell is strained slightly along each independent direction, its atoms are relaxed, and the elastic constants are read from the stresses, in the ground state's own method and magnetic order. The moduli are Hill's means for a dense polycrystal at 0 K. They say how a perfect crystal gives at first, and nothing of when it yields or breaks. Our DFT code, VASP or ABINIT gives the forces and stresses, and our own scripts fit the constants to them. Outside our DFT code they also relax the atoms, and they correct VASP's stress for its cutoff."}, "notes": ["Our DFT code strained the relaxed crystal, in PBE."], "structure": {"cell": {"a": 3.144, "c": 14.214}, "sites": [["Ti", "4f", "1/3", "2/3", 0.578], ["In", "2c", "1/3", "2/3", 0.25], ["C", "2a", 0, 0, 0]], "relaxed_in": "PBE", "starting_structure": "a calculated one from the Materials Project"}, "values": {"bulk_modulus_in_GPa": 127, "shear_modulus_in_GPa": 97, "Young's_modulus_in_GPa": 233}, "notes_on_the_results": {"notes": ["Elastic constants in GPa (atoms relaxed under strains of about 2%, x along a and y in the plane of a and b): C₁₁ = 284, C₁₂ = 66.1, C₁₃ = 52.8, C₃₃ = 242, C₄₄ = 84.7.", "A polycrystal, by Hill's mean: bulk modulus 127 GPa, shear modulus 97.4 GPa, Young's modulus 233 GPa, Poisson's ratio 0.20."]}, "run_times": {"this_calculation": ["Our DFT code, PBE relaxation in a fixed cell for the elastic constants, 4 runs (8 atoms, 2,205 k-points): from 10 s (3 steps) to 75 s (5 steps) on 16 vCPUs, summing to 2.2 min."]}}